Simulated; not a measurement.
{"formula": "Ba2Au3Zn4In", "space_group": "P-4m2", "property": "Bader charges", "method": {"name": "r²SCAN, with Bader's analysis of the density", "program": "our DFT code", "known_error": "In our tests on over 100 crystals, our DFT code's and VASP's mean charges of an element differed by 0.01 e in the median, and by about 0.3 e at most, in perchlorates, where our DFT code's match a calculation with all the electrons."}, "notes": ["Sites are numbered by element in the order of the structure's list, and are given only where an element's atoms differ by 0.05 e or more.", "A Bader charge is not an oxidation state: in a salt it's usually smaller, and in an alloy it also counts how the atoms share the space.", "Our own script averages the atoms' charges, and gives any maximum of the density on a bond between two like atoms of a non-metal or metalloid to those atoms.", "Electrons between the atoms, as in an electride, count as an atom's unless the density has a maximum there.", "The values leave out spin–orbit coupling."], "structure": {"cell": {"a": 4.586, "c": 11.03}, "sites": [["Ba", "2g", 0, 0.5, 0.2563], ["Au", "1a", 0, 0, 0], ["Au", "2g", 0, 0.5, 0.6218], ["Zn", "1c", 0.5, 0.5, 0.5], ["Zn", "1d", 0, 0, 0.5], ["Zn", "2g", 0, 0.5, 0.8648], ["In", "1b", 0.5, 0.5, 0]], "relaxed_in": "r²SCAN", "starting_structure": "a calculated one from the Alexandria database"}, "values": {"mean_charges_e": {"Ba": 1.3, "Au": -1.03, "Zn": 0.13, "In": -0.06}, "charges_of_unlike_sites_e": {"Au1": -0.92, "Au2": -1.08, "Zn1": 0.27, "Zn2": 0.25, "Zn3": 0.01}, "mean_basin_volumes_Å3": {"Ba": 26.3, "Au": 28.5, "Zn": 17.3, "In": 24.7}}, "ground_state": {"method": "r²SCAN", "program": "our DFT code", "energy_above_hull_meV_per_atom": 36, "magnetic_order": "none"}, "run_times": {"this_property": ["Our DFT code, r²SCAN single point with Bader charges (10 atoms, 384 k-points): 50 s on 4 vCPUs (AMD EPYC)."]}}